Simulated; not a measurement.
{"formula": "Cs3Na2CuF9", "space_group": "P-3m1", "property": "relaxed structure and formation energy", "method": {"name": "r²SCAN", "program": "dft", "known_error": "On oxides and halides in our tests, it missed measured formation enthalpies by 0.07 eV per atom and volumes by 1% on average. Its competing phases and elements may have used any of our builds. Put on one zero, their energies agreed within 0.13 meV per atom in nine of ten, but about one magnetic run in fifty ended in another state."}, "notes": ["A learned potential took the relaxation's first steps, and DFT finished it. No distortion of lower symmetry was looked for, except any that an order of spins or orbitals brings, so the crystal may be unstable against one.", "The hull is built from a list of measured and predicted phases of these elements, in the same method. Most of those were relaxed by a learned potential and then loosely by DFT, which in a few left the potential's cell as it was.", "In our tests the cohesive energies of 22 transition metals missed by 0.4 eV per atom on average, and a compound carries its elements' errors in proportion.", "The states at the Fermi level are averaged over about 0.1 eV.", "A label such as Cs1 counts that element's sites, in the structure's order.", "The formation energy is relative to bcc Cs, bcc Na, fcc Cu and F₂ molecules.", "Our list of phases has no other structure of this formula, so none was compared.", "Without a U, r²SCAN can turn an insulating oxide or halide with moments into a metal.", "r²SCAN can give a metal moments that are too large, or that the real one lacks, and can choose the wrong order."], "caution": "Some of these results are doubtful; see the notes after them.", "structure": {"cell": {"a": 6.136, "c": 7.685}, "sites": [["Cs", "1a", 0, 0, 0], ["Cs", "2d", "1/3", "2/3", 0.3244], ["Na", "2d", "1/3", "2/3", 0.8142], ["Cu", "1b", 0, 0, 0.5], ["F", "3e", 0.5, 0, 0], ["F", "6i", 0.146, 0.854, 0.6415]], "relaxed_in": "r²SCAN", "before_relaxation": {"source": "a calculated one from the Alexandria database", "space_group": "P-3m1", "cell": {"a": 6.289, "c": 7.804}, "sites": [["Cs", "1a", 0, 0, 0], ["Cs", "2d", "1/3", "2/3", 0.3202], ["Na", "2d", "1/3", "2/3", 0.8259], ["Cu", "1b", 0, 0, 0.5], ["F", "3e", 0.5, 0, 0], ["F", "6i", 0.1445, 0.8555, 0.6408]]}}, "values": {"formation_energy_eV_per_atom": -2.491, "energy_above_hull_meV_per_atom": 28, "cohesive_energy_eV_per_atom": 3.56, "band_gap_eV": 0.0, "states_at_fermi_level_per_eV_per_atom": 0.66, "unenhanced_sommerfeld_coefficient_mJ_per_K2_per_mol_of_atoms": 1.56, "density_g_per_cm3": 4.5, "volume_Å3_per_atom": 16.71, "magnetic_order": "ferromagnetic", "kind_of_order_is_decided_in_this_method": true, "net_moment_μB_per_formula_unit": 2.6, "dimensions_of_bonding": 3, "is_polar": false, "nearest_neighbours_Å": {"Cu–F": 1.89, "Na–F": 2.28, "Cs–F": 3.06}, "neighbours": {"Cs1": "12 F (6 at 3.07 and 6 at 3.16 Å) [CsF₁₂ cuboctahedron]", "Cs2": "12 F (3 at 3.06, 6 at 3.09 and 3 at 3.15 Å) [CsF₁₂ cuboctahedron]", "Na": "6 F (3 at 2.28 and 3 at 2.39 Å) [NaF₆ octahedron, angles 85 to 92°]", "Cu": "6 F at 1.89 Å [CuF₆ octahedron]", "F1": "2 Na at 2.28 Å (180° apart) and 4 Cs (2 at 3.06 and 2 at 3.07 Å)", "F2": "1 Cu at 1.89 Å, 1 Na at 2.39 Å and 4 Cs (2 at 3.09, 1 at 3.15 and 1 at 3.16 Å)"}, "shortest_distances_of_other_pairs_Å": {"Cs–Na": 3.7, "Cs–Cu": 3.79}, "lowest_mixture_of_other_formulas": [{"formula": "Cs2NaCuF6", "space_group": "Fm-3m", "share_of_atoms": 0.667, "formation_energy_eV_per_atom": -2.574, "structure_is_from": "Alexandria"}, {"formula": "CsF2", "space_group": "I4/mmm", "share_of_atoms": 0.2, "formation_energy_eV_per_atom": -2.049, "structure_is_from": "Alexandria"}, {"formula": "NaF", "space_group": "Fm-3m", "share_of_atoms": 0.133, "formation_energy_eV_per_atom": -2.951, "structure_is_from": "the Materials Project"}], "energy_above_that_mixture_meV_per_atom": 28}, "notes_on_the_results": {"notes": ["Through its 6 F, Na shares corners with 3 Na (Na–F–Na 180°) and 3 Cu. Through its 6 F, Cu shares corners with 6 Na. That count leaves out Cs.", "A distortion to a lower symmetry strains the crystal by up to 0.3% and shifts atoms by up to 0.09 Å, which is averaged out in the structure that is given.", "Its Fermi level lies about 0.2 eV below a gap of about 1.8 eV, with 2 holes between them for every 30 atoms."]}, "run_times": {"relaxation_and_ground_state": ["The learned potential PET-MAD, first guess at the structure, which DFT may not use (15 atoms): 15 s on 4 vCPUs (AMD EPYC).", "r²SCAN single point, 7 runs (15 atoms): from 6 s (100 k-points, light settings) to 25 s (4×4×4 k-mesh, spin-polarised, light settings) on 4 vCPUs, summing to 90 s.", "r²SCAN single point, 10 runs (spin-polarised): from 11 s (30 atoms, 50 k-points, light settings) to 2.7 min (60 atoms, 100 k-points) on 16 vCPUs (Intel Xeon), summing to 9.5 min.", "r²SCAN relaxation, 4 runs (spin-polarised): from 37 s (15 atoms, 144 k-points, 6 steps) to 4.1 min (60 atoms, 100 k-points, 5 steps) on 16 vCPUs (Intel Xeon), summing to 9.0 min.", "r²SCAN single point with band energies, 2 runs (30 atoms, 180 k-points, spin-polarised): 75 s (bands at 33 k-points) and 1.9 min (bands at 168 k-points) on 16 vCPUs (Intel Xeon).", "Together these used 5.9 vCPU-hours."]}}